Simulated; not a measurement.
{"formula": "Ba3Ag11", "space_group": "Immm", "property": "Bader charges", "method": {"name": "r²SCAN, with Bader's analysis of the density", "program": "our DFT code", "known_error": "In our tests on over 100 crystals, our DFT code's and VASP's mean charges of an element differed by 0.01 e in the median, and by about 0.3 e at most, in perchlorates, where our DFT code's match a calculation with all the electrons."}, "notes": ["Sites are numbered by element in the order of the structure's list, and are given only where an element's atoms differ by 0.05 e or more.", "A Bader charge is not an oxidation state: in a salt it's usually smaller, and in an alloy it also counts how the atoms share the space.", "Our own script averages the atoms' charges, and gives any maximum of the density on a bond between two like atoms of a non-metal or metalloid to those atoms.", "Electrons between the atoms, as in an electride, count as an atom's unless the density has a maximum there."], "structure": {"cell": {"a": 4.757, "b": 10.166, "c": 14.067}, "sites": [["Ba", "2a", 0, 0, 0], ["Ba", "4i", 0, 0, 0.3072], ["Ag", "2d", 0.5, 0, 0.5], ["Ag", "4h", 0, 0.2103, 0.5], ["Ag", "8l", 0, 0.2791, 0.1205], ["Ag", "8l", 0, 0.3543, 0.3262]], "relaxed_in": "r²SCAN", "starting_structure": "a calculated one from the Alexandria database"}, "values": {"mean_charges_e": {"Ba": 1.27, "Ag": -0.35}, "charges_of_unlike_sites_e": {"Ag1": -0.26, "Ag2": -0.26, "Ag3": -0.33, "Ag4": -0.43}, "mean_basin_volumes_Å3": {"Ba": 26.6, "Ag": 23.7}}, "ground_state": {"method": "r²SCAN", "program": "our DFT code", "energy_above_hull_meV_per_atom": 21, "magnetic_order": "none"}, "run_times": {"this_property": ["Our DFT code, r²SCAN single point with Bader charges (14 atoms, 288 k-points): 20 s on 16 vCPUs (AMD EPYC)."]}}